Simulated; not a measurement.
{"formula": "ScAg6Al6", "space_group": "Immm", "property": "orbital make-up of the electronic states", "method": {"name": "r²SCAN, with Löwdin's projections of the states", "program": "our DFT code", "known_error": "In our tests on 61 crystals, our DFT code and VASP agreed within 0.05 eV on a centre and 1 point on a share nine times in ten, but another choice of orbitals often changes a share by 10 to 60% of itself, and typically moves a centre by 0.1 eV, or by 0.3 for an early metal's d and 0.7 for a metal's p."}, "notes": ["Our DFT code projects the states on free atoms' orbitals, made orthogonal by Löwdin's method, and our own script averages over energy, so counts and shares are approximate.", "A shell's centre is the mean energy of the middle 80% of its filled states, over all its element's atoms, and its marks are the means around their 10% and 90% points. Its count includes its share of the bonds, so a formally empty shell has one too.", "Energies are from the Fermi level, and states are counted down to −12 eV, or −17 for Sc 3d and Al 3p. A shell may have gaps between its marks, so its centre is a mean and needn't be a level. Weight in a distant band can pull a mark far out, and the centre too.", "Densities of states are of both spins, and are converged to about 5%, except beside narrow peaks and in dips. Those at the Fermi level are averaged over about 0.1 eV, so beside a steep edge they take in its tail.", "The rest of the states lies in shells that aren't named, such as most elements' outer s, or in no orbital, as between the atoms. Most metals' empty p shells aren't projected on, so their neighbours' counts and shares take in part of that weight.", "The d shell of Sc is wide enough to take in part of the neighbours' states, so its weight in the filled states and at the Fermi level can be too high."], "values": {"filled_shells": {"Sc 3d": {"electrons_per_atom": 1.9, "centre_eV": -1.77, "lower_mark_eV": -5.8, "upper_mark_eV": -0.3}, "Ag 4d": {"electrons_per_atom": 9.8, "centre_eV": -5.86, "lower_mark_eV": -6.9, "upper_mark_eV": -4.6}, "Al 3p": {"electrons_per_atom": 2.6, "centre_eV": -4.2, "lower_mark_eV": -8.2, "upper_mark_eV": -1.0}}, "states_at_the_fermi_level_per_eV_per_atom": 0.27, "mean_states_per_eV_per_atom_in_ranges_from_the_fermi_level": {"−1.5 to 0 eV": 0.29, "−0.3 to 0 eV": 0.24, "0 to 0.3 eV": 0.32, "0 to 1.5 eV": 0.4}, "shares_at_the_fermi_level_percent": {"Al 3p": 37, "Sc 3d": 25, "Ag 4d": 8, "the rest": 30}, "states_at_the_fermi_level_per_eV_per_atom_of_its_element": {"Sc 3d": 0.87, "Ag 4d": 0.049, "Al 3p": 0.22}}, "structure": {"cell": {"a": 5.324, "b": 8.941, "c": 9.266}, "sites": [["Sc", "2a", 0, 0, 0], ["Ag", "4g", 0, 0.3353, 0], ["Ag", "4i", 0, 0, 0.3443], ["Ag", "4j", 0.5, 0, 0.1877], ["Al", "4h", 0, 0.2693, 0.5], ["Al", "8k", 0.25, 0.25, 0.25]], "relaxed_in": "r²SCAN", "starting_structure": "a calculated one from the Alexandria database"}, "ground_state": {"method": "r²SCAN", "program": "our DFT code", "energy_above_hull_meV_per_atom": 53, "magnetic_order": "none"}, "notes_on_the_results": {"notes": ["Within 1.5 eV of the Fermi level the density of states, per eV and atom and averaged over about 0.1 eV, is highest (0.58) at +1.45 eV. Within 1.5 eV of the Fermi level it is lowest (0.22) at −0.30 eV."]}, "run_times": {"this_property": ["Our DFT code, r²SCAN single point with density of states (13 atoms, 8×8×8 k-mesh, 14×14×14 k-mesh for the density of states): 47 s on 16 vCPUs (AMD EPYC)."]}}